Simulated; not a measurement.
{"formula": "C4H8AgFN8", "space_group": "P-1", "property": "relaxed structure and formation energy", "method": {"name": "r²SCAN+rVV10", "program": "dft", "known_error": "On molecular and organic crystals with hydrogen in our tests, none with a Hubbard U, it put 14 formation energies 0.1 eV per atom below their measured enthalpies, and made volumes 5% too small, on average. Its competing phases and elements may have used any of our builds. Put on one zero, their energies agreed within 0.13 meV per atom in nine of ten, but about one magnetic run in fifty ended in another state."}, "notes": ["The hull is built from a list of measured and predicted phases of these elements, in the same method. Most of those were relaxed by a learned potential and then loosely by DFT, which in a few left the potential's cell as it was.", "In our tests the cohesive energies of 22 transition metals missed by 0.4 eV per atom on average, and a compound carries its elements' errors in proportion.", "The formation energy leaves out zero-point energy, which matters with so much hydrogen, and in our tests those of compounds rich in N–H bonds lay 0.06 to 0.19 eV per atom below their measured enthalpies.", "The cohesive energy is relative to free atoms, and not to free molecules.", "An organic compound can lie far above the hull and still keep, since its bonds change only over high barriers.", "The groups are judged by their atoms' distances, and leave out bonds to metals.", "A label such as C1 counts that element's sites, in the structure's order.", "The formation energy is relative to fcc Ag, graphite, N₂ molecules, H₂ molecules and F₂ molecules.", "Our list of phases has no other structure of this formula, so none was compared.", "r²SCAN+rVV10 puts Cu's and Ag's filled d levels too high, so such a compound's gap is typically 0.6 to 1.1 eV too narrow, and can close."], "structure": {"cell": {"a": 6.048, "b": 7.525, "c": 9.582, "alpha": 94.02, "beta": 95.78, "gamma": 98.25}, "sites": [["Ag", "2i", 0.1398, 0.3678, 0.4196], ["C", "2i", 0.1464, 0.8728, 0.3217], ["C", "2i", 0.2977, 0.5191, 0.7519], ["C", "2i", 0.3712, 0.3643, 0.1158], ["C", "2i", 0.395, 0.7827, 0.4872], ["N", "2i", 0.0314, 0.0443, 0.7024], ["N", "2i", 0.1216, 0.5245, 0.6898], ["N", "2i", 0.1612, 0.3916, 0.0753], ["N", "2i", 0.2059, 0.8396, 0.4565], ["N", "2i", 0.2574, 0.8242, 0.2158], ["N", "2i", 0.431, 0.2057, 0.0829], ["N", "2i", 0.4359, 0.2659, 0.4744], ["N", "2i", 0.4891, 0.4958, 0.8119], ["H", "2i", 0.0392, 0.2796, 0.0578], ["H", "2i", 0.0766, 0.0012, 0.7994], ["H", "2i", 0.1012, -0.004, 0.6183], ["H", "2i", 0.1119, 0.4995, 0.1251], ["H", "2i", 0.2143, 0.8566, 0.1154], ["H", "2i", 0.3174, 0.1059, 0.0264], ["H", "2i", 0.3791, 0.7452, 0.2307], ["H", "2i", 0.4049, 0.8157, 0.9047], ["F", "2i", 0.1658, 0.9015, 0.9437]], "relaxed_in": "r²SCAN+rVV10", "before_relaxation": {"source": "a measured one from the Crystallography Open Database", "space_group": "P-1", "cell": {"a": 6.132, "b": 7.615, "c": 9.712, "alpha": 93.56, "beta": 97.44, "gamma": 97.38}, "sites": [["Ag", "2i", 0.1325, 0.3577, 0.4248], ["C", "2i", 0.1402, 0.8723, 0.3217], ["C", "2i", 0.3036, 0.5218, 0.7511], ["C", "2i", 0.3688, 0.3615, 0.1186], ["C", "2i", 0.3902, 0.7818, 0.4866], ["N", "2i", 0.0346, 0.0435, 0.7041], ["N", "2i", 0.1292, 0.5292, 0.6905], ["N", "2i", 0.1568, 0.3828, 0.0808], ["N", "2i", 0.1982, 0.8364, 0.4563], ["N", "2i", 0.2503, 0.8259, 0.2192], ["N", "2i", 0.4344, 0.2082, 0.0852], ["N", "2i", 0.4407, 0.2642, 0.4777], ["N", "2i", 0.4976, 0.4978, 0.8112], ["H", "2i", 0.055, 0.285, 0.066], ["H", "2i", 0.077, 0.014, 0.791], ["H", "2i", 0.091, 0.003, 0.641], ["H", "2i", 0.12, 0.468, 0.125], ["H", "2i", 0.219, 0.855, 0.133], ["H", "2i", 0.339, 0.123, 0.034], ["H", "2i", 0.342, 0.757, 0.232], ["H", "2i", 0.423, 0.813, 0.907], ["F", "2i", 0.1715, 0.9055, 0.9473]]}}, "values": {"formation_energy_eV_per_atom": -0.251, "energy_above_hull_meV_per_atom": 123, "cohesive_energy_eV_per_atom": 4.43, "band_gap_eV": 4.07, "gap_is_direct": false, "least_direct_gap_eV": 4.18, "density_g_per_cm3": 2.29, "volume_Å3_per_atom": 9.72, "magnetic_order": "none", "covalent_groups_of_non_metals_per_formula_unit": {"C2H4N4": 2}, "dimensions_of_bonding": 0, "is_polar": false, "nearest_neighbours_Å": {"N–H": 1.01, "C–N": 1.17, "H–F": 1.7, "Ag–N": 2.08}, "neighbours": {"Ag": "4 N (2 at 2.08 to 2.10 and 2 at 2.79 to 2.84 Å, the nearest two 164° apart) [AgN₄, with angles of 71 to 164°; 1 more N at 3.22 Å]", "C1 and C3": "3 N at 1.32 to 1.36 Å", "C2 and C4": "2 N at 1.17 to 1.29 Å (173 to 175° apart)", "N1, N3, N5 and N6": "2 H at 1.01 to 1.03 Å (114 to 118° apart) and 1 C at 1.32 to 1.34 Å", "N2": "1 C at 1.17 Å and 2 Ag at 2.10 and 2.79 Å", "N4": "2 C at 1.29 and 1.36 Å (119° apart) and 1 Ag at 2.84 Å", "N7": "1 C at 1.17 Å and 1 Ag at 2.08 Å (C–N–Ag 175°)", "N8": "2 C at 1.28 and 1.35 Å (120° apart)", "H1, H2, H5 and H8": "1 N at 1.02 to 1.03 Å, facing 1 F at 1.70 to 1.73 Å (N–H···F 158 to 174°)", "H3 and H7": "1 N at 1.02 Å, facing 1 N at 2.08 to 2.11 Å (N–H···N 151 to 167°)", "H4": "1 N at 1.01 Å, facing 1 N at 2.38 Å (N–H···N 123°)", "H6": "1 N at 1.02 Å, facing 1 F at 1.76 Å (N–H···F 167°)", "F": "5 H at 1.70 to 1.76 Å"}, "shortest_distances_of_other_pairs_Å": {"Ag–Ag": 3.2}, "lowest_mixture_of_other_formulas": [{"formula": "C3H6N6", "space_group": "P2_1/c", "share_of_atoms": 0.455, "formation_energy_eV_per_atom": -0.23}, {"formula": "NH4F", "space_group": "P-43m", "share_of_atoms": 0.273, "formation_energy_eV_per_atom": -0.962, "structure_is_from": "our own calculations"}, {"formula": "N2", "space_group": "P4_2/mnm", "share_of_atoms": 0.136, "formation_energy_eV_per_atom": -0.047, "structure_is_from": "the Materials Project"}, {"formula": "C", "share_of_atoms": 0.091}, {"formula": "Ag", "share_of_atoms": 0.045}], "energy_above_that_mixture_meV_per_atom": 123}, "measured": ["Measured at an unlisted temperature: a = 6.132 Å, b = 7.615 Å, c = 9.712 Å, α = 93.56°, β = 97.44° and γ = 97.38° (Bessler et al., Zeitschrift für anorganische und allgemeine Chemie 629, 1091, 2003; COD 1541711). The relaxed volume is 3.8% smaller. In the measured cell, the relaxed fractional coordinates put every atom but H within 0.11 Å of its measured place, and every H within 0.26 Å. A measured place of H is often rough, above all where it was found with X-rays, which hardly see H and put it too near the atom that it is bonded to.", "Measured: volume 10.10 Å³/atom (diffraction)."], "notes_on_the_results": {"notes": ["DFT reaches this structure both by itself and after a learned potential has taken the relaxation's first steps. No distortion of lower symmetry was looked for, except any that an order of spins or orbitals brings, so the crystal may be unstable against one.", "Through its 4 N, Ag shares an edge with 1 Ag. That count leaves out C and F.", "The strongest bonds, judged by their lengths, form separate AgC₄N₈H₈ groups and single F atoms, and the shortest contact between those is H–F at 1.70 Å. Between atoms other than H it is N–F at 2.71 Å.", "The NH₄F in the mixture lies 11 meV per atom below a measured form, which is in space group P6_3mc (COD 2107259).", "The relaxed crystal is itself among the listed phases, one from the Materials Project, and the Materials Project or the COD lists a sample in its space group.", "No moments survive from a start with parallel spins.", "The band gap is indirect, from the zone-boundary point k = (0, 0.5, 0) to the zone-boundary point k = (−0.5, 0.5, 0.5). The least direct gap lies at the zone-boundary point k = (0, 0.5, 0). Here k is in the reciprocal axes of the conventional cell."]}, "run_times": {"relaxation_and_ground_state": ["The learned potential PET-MAD, first guess at the structure, which DFT may not use (44 atoms): 33 s on 4 vCPUs (AMD EPYC).", "r²SCAN+rVV10 single point, 2 runs (44 atoms, 24 k-points, spin-polarised): 7 s each on 16 vCPUs (AMD EPYC).", "r²SCAN+rVV10 relaxation, 5 runs (44 atoms): from 8 s (24 k-points, 2 steps) to 41 s (24 k-points, 13 steps) on 16 vCPUs, summing to 1.8 min.", "r²SCAN+rVV10 single point with band energies, 3 runs (44 atoms, 24 k-points): from 8 s (bands at 15 k-points) to 23 s (bands at 118 k-points) on 16 vCPUs, summing to 46 s.", "Together these used 48 vCPU-minutes."]}}